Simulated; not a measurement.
{"series": "XPS lines: Cl in place of O at the interface, for monoclinic HfO₂ between electrodes, by the electrode", "what_changes": "the electrode. The atom with the hole differs too, as each member says", "about": "These values are gathered from the members' own records, and the series may have further members that aren't given here. A pair of members is compared in the methods that have both. The methods disagree on it if two put it in opposite orders, each by more than any stated margin, and it's otherwise too close to tell if one is within that margin. Signs are counted likewise. A percentage is null where the mean size is within the margin. Agreement between methods doesn't show that they're right.", "quantities": [{"quantity": "the added atom's Cl 2p₃/₂ binding energy from the Fermi level, in eV", "methods_and_checks": ["XPS binding energies by ΔSCF in VASP 6.6.1, with plane waves to 420 eV and PAW potentials, in the meta-GGA r²SCAN, the meta-GGA LAK and the GGA PBEsol, each self-consistent. A binding energy is the total energy with one core electron taken from one atom, less the ground state's, with the atoms held. The valence electrons relax about the hole. The hole is spherical and has no spin, and the other core electrons are frozen, so there are no multiplets, spin–orbit splittings, satellites or widths. The structures were relaxed beforehand in our DFT code's r²SCAN. The runs have the one k-point (¼, ¼, 0), 0.2 eV of Gaussian smearing and no spin. The electron goes to the Fermi level, so the cell stays neutral. The hole's periodic images are removed by this study's own model of a Gaussian charge between grounded plates, with the oxide's calculated optical permittivity. The metal's electrons screen the hole, partly on its own atom, whose gain is counted in the bands within about 1 eV of the Fermi level. Holes are made only in the metal and within about 5.5 Å of it, since in so small a cell a further one and its images can pull the oxide's conduction band down to the Fermi level. The defect has the lowest form that a search found near its site, from starts that were built by rule or proposed by learned potentials. It's named as it was built, and its bonds show what it became. Only a few of the added and near atoms have a hole. Most near ones were picked for a bond to an added atom or for the largest change of their potential in our DFT code, so they aren't typical. The Fermi level sets its charge. Its own images are removed by that model too, with the static permittivity and a charge that is fitted to the far atoms' levels. Each binding energy is calculated as a difference from the same line in a gas, and put on an absolute scale by the measured Cl 2p₃/₂ at 207.22 eV in HCl (as given in Jolly, Lawrence Berkeley Laboratory report LBL-2565, 1974, on an old scale that is probably about 0.2 eV low). A shift uses no measured value. Against measurements, this study's HSE06 values (r²SCAN's at metals) were off on average by 0.32 eV (28.4%) in 55 shifts of atoms at interfaces or defects (with the right sign in 50 of the 51 of 0.3 eV or more), 0.33 eV (12.1%) in 16 shifts between layers (with the right sign in 16 of the 16 of 0.3 eV or more) and 0.42 eV (42% of a typical shift of 1 eV) in 38 lines counted from another element's or from a metal's Fermi level. Our marks are 25% with nine right signs in ten for each of the first two groups, and 0.5 eV for the third. By those, the first misses. Without GeO₂'s values, whose miss led us to change Ge's PAW file, the first group was 0.29 eV (26.6%) off, and the first misses. 49 more measured values have no calculated one. A measured peak's assignment to a bonding is itself often inferred, and some were measured on another shell, as Ga's and Ge's 3d. As a test of the frozen core, HSE06's shifts between gas molecules were set against all-electron ΔSCF in PySCF: Cl 2p was, on average over 2 shifts, 0.04 eV (4%) too large. Each value is one atom's, in one small model, and atoms of one bonding differ by a few tenths of an eV in a glass. The core is frozen but for the hole."], "members": [{"member": "TaN(001), on the oxide's (001) face: Cl in place of O (built at O132), 2.2 Å into the monoclinic HfO₂(001) from the electrode's outer plane at interface 1: Cl311, added, with bonds to two Hf and one Ta", "r²SCAN": 200.95, "LAK": 201.12, "PBEsol": 200.81}, {"member": "Ti₃AlC(001), on the oxide's (001) face: Cl in place of O (built at O105), 2.2 Å into the monoclinic HfO₂(001) from the electrode's outer plane at interface 1: Cl277, added, with bonds to three Hf and one Ti", "r²SCAN": 200.37, "LAK": 200.4, "PBEsol": 200.35}, {"member": "W(110) with 5.6 more O per nm², on the oxide's (010) face: Cl in place of O (built at O79), 2.1 Å into the monoclinic HfO₂(010) from the electrode's outer plane at interface 1: Cl256, added, with bonds to two Hf and two W", "note": "With the defect, Hf87 lies 1.6 Å from its own site in the clean stack; Cl256 lies 1.7 Å from the site of O79, on which it was put; 12 bonds beyond the defect's own atoms have formed or broken, so the changes include a rearrangement of the stack.", "r²SCAN": 199.92, "LAK": 200.0, "PBEsol": 199.91}], "agreement": {"margin": 0.1, "all methods": {"on_each_member's_sign": {"agree": 3, "disagree": 0}, "on_each_pair's_order": {"agree": 3, "disagree": 0}}, "LAK against r²SCAN": {"on_each_member's_sign": {"agree": 3, "disagree": 0}, "on_each_pair's_order": {"agree": 3, "disagree": 0}, "mean_difference": 0.0933, "mean_absolute_difference_as_percent_of_the_mean_size": 0.0, "mean_absolute_difference_in_changes_between_members_as_percent_of_their_mean_size": 13.6}, "PBEsol against r²SCAN": {"on_each_member's_sign": {"agree": 3, "disagree": 0}, "on_each_pair's_order": {"agree": 3, "disagree": 0}, "mean_difference": -0.0567, "mean_absolute_difference_as_percent_of_the_mean_size": 0.0, "mean_absolute_difference_in_changes_between_members_as_percent_of_their_mean_size": 12.6}}}, {"quantity": "the change that the defect makes in an atom's Hf 4f binding energy, in eV", "methods_and_checks": ["XPS binding energies by ΔSCF in VASP 6.6.1, with plane waves to 420 eV and PAW potentials, in the meta-GGA r²SCAN, the meta-GGA LAK and the GGA PBEsol, each self-consistent. A binding energy is the total energy with one core electron taken from one atom, less the ground state's, with the atoms held. The valence electrons relax about the hole. The hole is spherical and has no spin, and the other core electrons are frozen, so there are no multiplets, spin–orbit splittings, satellites or widths. The structures were relaxed beforehand in our DFT code's r²SCAN. The runs have the one k-point (¼, ¼, 0), 0.2 eV of Gaussian smearing and no spin. The electron goes to the Fermi level, so the cell stays neutral. The hole's periodic images are removed by this study's own model of a Gaussian charge between grounded plates, with the oxide's calculated optical permittivity. The metal's electrons screen the hole, partly on its own atom, whose gain is counted in the bands within about 1 eV of the Fermi level. Holes are made only in the metal and within about 5.5 Å of it, since in so small a cell a further one and its images can pull the oxide's conduction band down to the Fermi level. The defect has the lowest form that a search found near its site, from starts that were built by rule or proposed by learned potentials. It's named as it was built, and its bonds show what it became. Only a few of the added and near atoms have a hole. Most near ones were picked for a bond to an added atom or for the largest change of their potential in our DFT code, so they aren't typical. The Fermi level sets its charge. Its own images are removed by that model too, with the static permittivity and a charge that is fitted to the far atoms' levels. Each binding energy is calculated as a difference from the same line in a gas. A shift uses no measured value. Against measurements, this study's HSE06 values (r²SCAN's at metals) were off on average by 0.32 eV (28.4%) in 55 shifts of atoms at interfaces or defects (with the right sign in 50 of the 51 of 0.3 eV or more), 0.33 eV (12.1%) in 16 shifts between layers (with the right sign in 16 of the 16 of 0.3 eV or more) and 0.42 eV (42% of a typical shift of 1 eV) in 38 lines counted from another element's or from a metal's Fermi level. Our marks are 25% with nine right signs in ten for each of the first two groups, and 0.5 eV for the third. By those, the first misses. Without GeO₂'s values, whose miss led us to change Ge's PAW file, the first group was 0.29 eV (26.6%) off, and the first misses. 49 more measured values have no calculated one. A measured peak's assignment to a bonding is itself often inferred, and some were measured on another shell, as Ga's and Ge's 3d. As a test of the frozen core, HSE06's shifts between gas molecules were set against all-electron ΔSCF in PySCF: Hf 4f was, on average over 3 shifts, 0.29 eV (21%) too large. Each value is one atom's, in one small model, and atoms of one bonding differ by a few tenths of an eV in a glass. The core is frozen but for the hole."], "members": [{"member": "TaN(001), on the oxide's (001) face: Cl in place of O (built at O132), 2.2 Å into the monoclinic HfO₂(001) from the electrode's outer plane at interface 1: Hf147, bonded to the added Cl, with bonds to five O and one Cl", "note": "In r²SCAN, LAK and PBEsol the hole on Hf147 with the defect takes much of an electron from the metal, so its line is a well-screened state's, up to about 1 eV under the poorly screened one. In r²SCAN, LAK and PBEsol the hole on Hf147 in the clean stack takes much of an electron from the metal, so its line is a well-screened state's, up to about 1 eV under the poorly screened one.", "r²SCAN": -0.07, "LAK": -0.08, "PBEsol": -0.04}, {"member": "Ti₃AlC(001), on the oxide's (001) face: Cl in place of O (built at O105), 2.2 Å into the monoclinic HfO₂(001) from the electrode's outer plane at interface 1: Hf109, bonded to the added Cl, with bonds to four O, one Al, one Cl and one Ti", "note": "In r²SCAN, LAK and PBEsol the hole on Hf109 with the defect takes much of an electron from the metal, so its line is a well-screened state's, up to about 1 eV under the poorly screened one. In r²SCAN, LAK and PBEsol the hole on Hf109 in the clean stack takes much of an electron from the metal, so its line is a well-screened state's, up to about 1 eV under the poorly screened one.", "r²SCAN": -0.15, "LAK": -0.16, "PBEsol": -0.11}, {"member": "W(110) with 5.6 more O per nm², on the oxide's (010) face: Cl in place of O (built at O79), 2.1 Å into the monoclinic HfO₂(010) from the electrode's outer plane at interface 1: Hf87, 3.5 Å from the defect's centre, with bonds to six O", "note": "With the defect, Hf87 lies 1.6 Å from its own site in the clean stack; Cl256 lies 1.7 Å from the site of O79, on which it was put; 12 bonds beyond the defect's own atoms have formed or broken, so the changes include a rearrangement of the stack. In r²SCAN, LAK and PBEsol the hole on Hf87 with the defect takes much of an electron from the metal, so its line is a well-screened state's, up to about 1 eV under the poorly screened one. In r²SCAN, LAK and PBEsol the hole on Hf87 in the clean stack takes much of an electron from the metal, so its line is a well-screened state's, up to about 1 eV under the poorly screened one.", "r²SCAN": -0.14, "LAK": -0.13, "PBEsol": -0.11}], "agreement": {"margin": 0.1, "all methods": {"on_each_member's_sign": {"agree": 2, "disagree": 0, "too_close_to_tell": 1}, "on_each_pair's_order": {"agree": 0, "disagree": 0, "too_close_to_tell": 3}}, "LAK against r²SCAN": {"on_each_member's_sign": {"agree": 2, "disagree": 0, "too_close_to_tell": 1}, "on_each_pair's_order": {"agree": 0, "disagree": 0, "too_close_to_tell": 3}, "mean_difference": -0.00333, "mean_absolute_difference_as_percent_of_the_mean_size": 8.3, "mean_absolute_difference_in_changes_between_members_as_percent_of_their_mean_size": null}, "PBEsol against r²SCAN": {"on_each_member's_sign": {"agree": 2, "disagree": 0, "too_close_to_tell": 1}, "on_each_pair's_order": {"agree": 0, "disagree": 0, "too_close_to_tell": 3}, "mean_difference": 0.0333, "mean_absolute_difference_as_percent_of_the_mean_size": 27.8, "mean_absolute_difference_in_changes_between_members_as_percent_of_their_mean_size": null}}}, {"quantity": "the change that the defect makes in an atom's O 1s binding energy, in eV", "methods_and_checks": ["XPS binding energies by ΔSCF in VASP 6.6.1, with plane waves to 420 eV and PAW potentials, in the meta-GGA r²SCAN, the meta-GGA LAK and the GGA PBEsol, each self-consistent. A binding energy is the total energy with one core electron taken from one atom, less the ground state's, with the atoms held. The valence electrons relax about the hole. The hole is spherical and has no spin, and the other core electrons are frozen, so there are no multiplets, spin–orbit splittings, satellites or widths. The structures were relaxed beforehand in our DFT code's r²SCAN. The runs have the one k-point (¼, ¼, 0), 0.2 eV of Gaussian smearing and no spin. The electron goes to the Fermi level, so the cell stays neutral. The hole's periodic images are removed by this study's own model of a Gaussian charge between grounded plates, with the oxide's calculated optical permittivity. The metal's electrons screen the hole, partly on its own atom, whose gain is counted in the bands within about 1 eV of the Fermi level. Holes are made only in the metal and within about 5.5 Å of it, since in so small a cell a further one and its images can pull the oxide's conduction band down to the Fermi level. The defect has the lowest form that a search found near its site, from starts that were built by rule or proposed by learned potentials. It's named as it was built, and its bonds show what it became. Only a few of the added and near atoms have a hole. Most near ones were picked for a bond to an added atom or for the largest change of their potential in our DFT code, so they aren't typical. The Fermi level sets its charge. Its own images are removed by that model too, with the static permittivity and a charge that is fitted to the far atoms' levels. Each binding energy is calculated as a difference from the same line in a gas, and put on an absolute scale by the measured O 1s at 539.9 eV in H₂O (as given in Huang, J. Chem. Theory Comput., 20, 7990, 2024). A shift uses no measured value. Against measurements, this study's HSE06 values (r²SCAN's at metals) were off on average by 0.32 eV (28.4%) in 55 shifts of atoms at interfaces or defects (with the right sign in 50 of the 51 of 0.3 eV or more), 0.33 eV (12.1%) in 16 shifts between layers (with the right sign in 16 of the 16 of 0.3 eV or more) and 0.42 eV (42% of a typical shift of 1 eV) in 38 lines counted from another element's or from a metal's Fermi level. Our marks are 25% with nine right signs in ten for each of the first two groups, and 0.5 eV for the third. By those, the first misses. Without GeO₂'s values, whose miss led us to change Ge's PAW file, the first group was 0.29 eV (26.6%) off, and the first misses. 49 more measured values have no calculated one. A measured peak's assignment to a bonding is itself often inferred, and some were measured on another shell, as Ga's and Ge's 3d. Of the shifts in the first two groups, O's 12 were 0.50 eV (32.1%) off. As a test of the frozen core, HSE06's shifts between gas molecules were set against all-electron ΔSCF in PySCF: O 1s was, on average over 15 shifts, 0.02 eV (1%) off. Each value is one atom's, in one small model, and atoms of one bonding differ by a few tenths of an eV in a glass. The core is frozen but for the hole."], "members": [{"member": "TaN(001), on the oxide's (001) face: Cl in place of O (built at O132), 2.2 Å into the monoclinic HfO₂(001) from the electrode's outer plane at interface 1: O136, 3.1 Å from the defect's centre, with bonds to two Hf and one Ta", "r²SCAN": 0.54, "LAK": 0.56, "PBEsol": 0.48}, {"member": "Ti₃AlC(001), on the oxide's (001) face: Cl in place of O (built at O105), 2.2 Å into the monoclinic HfO₂(001) from the electrode's outer plane at interface 1: O135, 2.9 Å from the defect's centre, with bonds to three Hf", "r²SCAN": -0.27, "LAK": -0.26, "PBEsol": -0.22}, {"member": "W(110) with 5.6 more O per nm², on the oxide's (010) face: Cl in place of O (built at O79), 2.1 Å into the monoclinic HfO₂(010) from the electrode's outer plane at interface 1: O102, 2.8 Å from the defect's centre, with bonds to three Hf", "note": "With the defect, Hf87 lies 1.6 Å from its own site in the clean stack; Cl256 lies 1.7 Å from the site of O79, on which it was put; 12 bonds beyond the defect's own atoms have formed or broken, so the changes include a rearrangement of the stack.", "r²SCAN": -0.73, "LAK": -0.72, "PBEsol": -0.7}], "agreement": {"margin": 0.1, "all methods": {"on_each_member's_sign": {"agree": 3, "disagree": 0}, "on_each_pair's_order": {"agree": 3, "disagree": 0}}, "LAK against r²SCAN": {"on_each_member's_sign": {"agree": 3, "disagree": 0}, "on_each_pair's_order": {"agree": 3, "disagree": 0}, "mean_difference": 0.0133, "mean_absolute_difference_as_percent_of_the_mean_size": 2.6, "mean_absolute_difference_in_changes_between_members_as_percent_of_their_mean_size": 0.8}, "PBEsol against r²SCAN": {"on_each_member's_sign": {"agree": 3, "disagree": 0}, "on_each_pair's_order": {"agree": 3, "disagree": 0}, "mean_difference": 0.00667, "mean_absolute_difference_as_percent_of_the_mean_size": 9.1, "mean_absolute_difference_in_changes_between_members_as_percent_of_their_mean_size": 8.7}}}]}